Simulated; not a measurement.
{"formula": "AgNiCrF6", "space_group": "P-31c", "property": "dielectric response", "method": {"name": "r²SCAN+U (U = 2.4 eV on Ni and 1 eV on Cr) finite displacements for the vibrations and the Born charges, by forces and Berry phases, and HSE06 perturbation theory for the electronic permittivity, at 0 K, in its magnetic order", "program": "dft", "known_error": "In our tests of this method on magnetic insulators in which HSE06 gave a value, most of them with a U, the electronic permittivity was typically 5% from the measured one (12 crystals, whose mean errors reached 10%), and the static one typically 7% (15, many measured at room temperature, whose mean errors reached 21%)."}, "notes": ["Perturbation theory here doesn't take r²SCAN with spin, so the electronic permittivity is HSE06's, on the same structure.", "The indices and the reflectance, at normal incidence, hold well below the gap and above the vibrations, and the polarisability is by Clausius and Mossotti's relation. A single permittivity is a mean over directions, and the single index and the reflectance follow from the mean electronic permittivity. The principal indices are listed lowest first, and the birefringence is their spread.", "Tensors have x along a and y in the plane of a and b, and a Born tensor is that of the atom at its site's listed position, with a row for each direction of the field.", "The listed frequencies are harmonic, at Γ and transverse, with each degenerate set given once. Stability away from Γ wasn't calculated.", "The remaining notes are on the crystal's structure and ground state.", "In our tests on five chlorides and bromides, the gap in r²SCAN with a U was up to 1.5 eV too narrow. We have tested no fluoride, whose gap may be several eV too narrow.", "r²SCAN+U can choose the wrong magnetic order, or give one to a crystal that really has none."], "caution": "The crystal's structure or ground state is in some doubt; see the notes after the results.", "structure": {"cell": {"a": 5.212, "c": 10.395}, "sites": [["Ag", "2b", 0, 0, 0], ["Ni", "2c", "1/3", "2/3", 0.25], ["Cr", "2d", "2/3", "1/3", 0.25], ["F", "12i", 0.0134, 0.3723, 0.6485]], "relaxed_in": "r²SCAN+U (U = 2.4 eV on Ni and 1 eV on Cr)", "starting_structure": "a calculated one from the Alexandria database"}, "values": {"static_permittivity": 5.19, "electronic_permittivity": 2.41, "ionic_permittivity": 2.78, "refractive_index": 1.55, "principal_refractive_indices": [1.517, 1.568, 1.568], "birefringence": 0.051, "reflectance_below_the_gap": 0.047, "electronic_polarisability_Å3_per_formula_unit": 9.31, "static_permittivity_tensor": [[5.48, 0, 0], [0, 5.48, 0], [0, 0, 4.6]], "electronic_permittivity_tensor": [[2.46, 0, 0], [0, 2.46, 0], [0, 0, 2.3]], "born_charges_e": [{"site": "Ag", "mean": 1.4, "tensor": [[1.31, -0.01, 0], [0.01, 1.31, 0], [0, 0, 1.59]]}, {"site": "Ni", "mean": 2.07, "tensor": [[2.35, 0, 0], [0, 2.35, 0], [0, 0, 1.5]]}, {"site": "Cr", "mean": 3.06, "tensor": [[3.33, 0, 0], [0, 3.33, 0], [0, 0, 2.51]]}, {"site": "F", "mean": -1.09, "tensor": [[-1.18, -0.29, 0.05], [-0.34, -1.15, -0.43], [0.03, -0.42, -0.93]]}], "infrared_active_frequencies_cm-1": [74, 93, 94, 144, 165, 211, 217, 282, 315, 365, 397, 429, 505, 513], "permittivity_that_each_adds": [0.0, 0.47, 0.76, 0.01, 0.0, 0.03, 0.17, 0.07, 0.02, 0.05, 0.5, 0.07, 0.4, 0.22], "other_optical_frequencies_cm-1": [50, 74, 112, 150, 160, 211, 216, 220, 222, 281, 307, 371, 393, 421, 434, 434, 500, 516, 517, 581], "highest_polar_longitudinal_frequency_cm-1": 592}, "ground_state": {"method": "r²SCAN+U", "program": "dft", "energy_above_hull_meV_per_atom": 27, "magnetic_order": "ferrimagnetic", "kind_of_order_is_decided_in_this_method": false}, "notes_on_the_results": {"notes": ["Of the 2.78 that the ions add to the mean permittivity, 0.76 comes from the vibration at 94 cm⁻¹ (kinetic energy 67% Ag and 18% F), 0.50 from that at 397 cm⁻¹ (78% F and 16% Ni) and 0.47 from that at 93 cm⁻¹ (51% Ag and 44% F). The polar vibrations' mean frequency, weighted by what each adds and taken over inverse squares, is 135 cm⁻¹.", "The lowest optical vibration's kinetic energy is 51% F, 26% Ni and 22% Cr, and the highest one's 57% F and 39% Cr.", "The structure's symmetry forbids piezoelectricity.", "For comparison, the crystal was relaxed again and calculated wholly in PBEsol, with a U of 2.8 eV on Cr and 6.2 eV on Ni. Its volume there is 0.3% smaller. Its gap on the k-mesh is then 2.50 eV. That gives a mean electronic permittivity of 2.81 and a static one of 5.81, with the lowest vibration at 46 cm⁻¹. That relaxation, and any run in PBEsol with phonons or Berry phases, count in this record's times, but not in its values.", "The remaining notes are on the crystal's structure and ground state.", "The magnetic order is undecided, since the lowest states are too close to rank with confidence.", "The gap depends on the order: in r²SCAN+U and on the same k-points, another state, with opposed spins and no net moment, has a gap that is 0.16 eV wider."]}, "run_times": {"this_property": ["r²SCAN+U finite-difference Γ-point phonons with their ground state (18 atoms, 48 k-points, spin-polarised): 2.3 min on 16 vCPUs (Intel Xeon).", "r²SCAN+U single point with Berry-phase polarisation (18 atoms, 75 k-points, spin-polarised): 16 s on 4 vCPUs (AMD EPYC).", "r²SCAN+U single point with Berry-phase polarisation, 9 runs (18 atoms, 75 k-points, spin-polarised): 22 to 83 s each on 16 vCPUs, summing to 6.5 min.", "HSE06 single point (18 atoms, 12 k-points, spin-polarised): 13 s on 16 vCPUs (AMD EPYC).", "HSE06 DFPT permittivity and Born charges with their ground state (18 atoms, 12 k-points, further k-points of its own for the field's response, spin-polarised): 4.6 min on 16 vCPUs (Intel Xeon).", "PBEsol+U single point, 2 runs (18 atoms, spin-polarised): 10 s (48 k-points) and 31 s (196 k-points) on 4 vCPUs (AMD EPYC).", "PBEsol+U relaxation (18 atoms, 48 k-points, spin-polarised, 5 steps): 33 s on 4 vCPUs (Intel Xeon).", "PBEsol+U single point with band energies, 3 runs (18 atoms, 196 k-points, spin-polarised): from 11 s (bands at 19 k-points) to 20 s (bands at 38 k-points) on 16 vCPUs (Intel Xeon), summing to 48 s.", "PBEsol+U DFPT Γ-point phonons, permittivity and Born charges with their ground state (18 atoms, 75 k-points, further k-points of its own for the field's response, spin-polarised): 2.7 min on 16 vCPUs (Intel Xeon).", "Together these used 4.7 vCPU-hours."]}}